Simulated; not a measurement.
{"material": "amorphous Si₇₂Ca₁₇Y₁₁ oxide", "nominal_atomic_percent": {"Ca": 6.13, "O": 63.96, "Si": 25.95, "Y": 3.96}, "how_its_cells_were_made": "The learned potential PET-MAD-S 1.6 cooled 6 melts of about 100 atoms (starting temperature 4100 to 4500 K) at 89 to 98 K/ps, with its pressure corrected to DFT's, to 45% of their starting temperature, and then to 300 K in a few ps. VASP, in r²SCAN+rVV10 without spin, then relaxed each glass's atoms and volume at 0 K. Springs kept the hot anions from pairing. So fast a quench leaves more disorder than a real glass has, and the composition may really crystallise or unmix.", "cell": "Number 1 of 6. One cell's values scatter about the glass's.", "atoms_in_the_cell": {"Ca": 6, "O": 64, "Si": 26, "Y": 4}, "structure": {"method": "A learned potential's quench, last relaxed in r²SCAN+rVV10 by our DFT code.", "cubic_cell_side_angstrom": 11.337, "positions_angstrom": {"Ca": [[9.62, 3.6, 6.84], [10.9, 10.9, 1.04], [1.26, 3.72, 9.58], [10.33, 8.97, 3.87], [1.07, 5.21, 4.19], [6.05, 1.28, 2.39]], "O": [[6.86, 11.34, 7.4], [4.93, 4.31, 7.07], [11.32, 10.87, 3.32], [9.2, 6.09, 1.52], [1.46, 9.85, 0.1], [2.28, 6.33, 2.29], [9.93, 1.69, 1.28], [2.38, 8.83, 3.34], [7.1, 5.38, 0.1], [10.77, 4.38, 2.9], [8.79, 7.44, 5.84], [4.59, 1.99, 0.87], [2.19, 11.23, 4.63], [3.17, 7.74, 8.1], [10.0, 7.78, 8.17], [3.01, 3.81, 5.24], [9.22, 9.65, 1.93], [2.34, 5.0, 7.5], [0.07, 4.84, 6.15], [5.13, 9.46, 8.06], [6.39, 9.43, 5.68], [6.84, 8.53, 1.13], [4.95, 4.71, 3.73], [3.62, 3.33, 9.83], [10.63, 2.72, 8.69], [5.21, 7.37, 9.77], [1.29, 9.6, 7.76], [8.79, 1.55, 10.23], [4.57, 7.26, 3.24], [9.89, 0.23, 8.13], [1.52, 4.43, 0.48], [1.89, 1.42, 0.8], [2.99, 9.0, 5.83], [2.02, 1.69, 8.47], [6.4, 6.55, 5.0], [9.68, 9.77, 6.25], [1.17, 7.19, 6.54], [4.68, 1.83, 7.91], [9.43, 6.3, 10.31], [9.35, 3.89, 0.04], [8.81, 1.02, 5.91], [8.95, 5.33, 7.86], [3.53, 9.41, 10.07], [6.89, 2.58, 6.67], [4.5, 10.23, 4.04], [3.85, 6.18, 5.6], [11.31, 0.48, 5.82], [4.51, 2.09, 3.68], [7.29, 2.44, 0.89], [2.68, 3.9, 2.69], [10.87, 6.87, 3.52], [0.81, 2.04, 3.82], [4.19, 5.21, 0.78], [8.01, 8.05, 3.52], [0.15, 5.74, 8.67], [11.2, 0.56, 10.27], [8.63, 5.53, 4.02], [6.88, 10.3, 3.06], [6.41, 0.59, 4.89], [7.7, 8.88, 7.84], [3.57, 0.72, 10.16], [3.76, 10.83, 1.03], [6.44, 3.45, 9.14], [3.57, 8.23, 1.05]], "Si": [[0.72, 0.54, 4.33], [9.86, 6.23, 8.76], [9.98, 0.03, 6.55], [4.97, 6.17, 4.41], [9.06, 8.45, 7.07], [3.49, 1.95, 9.03], [3.84, 3.47, 3.83], [3.02, 9.59, 0.28], [3.4, 1.02, 0.47], [10.14, 1.34, 9.34], [7.93, 6.86, 4.61], [8.8, 2.36, 0.33], [4.32, 8.42, 9.02], [3.15, 7.68, 2.53], [8.73, 5.4, 0.13], [6.48, 9.76, 7.29], [9.89, 5.73, 2.94], [7.77, 9.11, 2.26], [0.87, 5.73, 7.19], [2.12, 8.44, 7.08], [2.72, 4.95, 1.39], [2.99, 9.87, 4.49], [6.03, 10.4, 4.44], [5.75, 3.08, 7.78], [3.55, 4.79, 6.43], [7.2, 1.06, 6.23]], "Y": [[5.6, 3.6, 11.07], [1.56, 10.99, 9.34], [5.64, 6.98, 0.43], [0.46, 2.77, 1.83]]}}, "density": {"method": "The volume that VASP's r²SCAN+rVV10 gave after the learned potential's quench.", "known_error": "It was 4% from the measured density (root mean square) in 45 oxide glasses and dense films.", "g_per_cm3": 2.68}, "thermal_conductivity": {"method": "Calculated by the harmonic theory of Allen and Feldman, in r²SCAN+rVV10 without spin, by our plane-wave PAW DFT code. That relaxed the cell's atoms again at its volume, to 0.003 eV/Å, and found its force constants by perturbation theory, at 500 eV and Γ. They were interpolated to 4×4×4 wavevectors, with the long-ranged forces of the Born charges. A mode's diffusivity sums its couplings to the others by the heat flux, and we gave that sum's delta function a Gaussian's standard deviation of 1.4 meV, which is four spacings of the lower half of the modes. The modes have Bose–Einstein statistics, and the structure is frozen at every temperature. Anharmonicity, the long free paths of sound waves, any electrons' heat and a film's interfaces are left out.", "known_error": "It usually reads low, and it failed its check on films. For about 55 bulk oxide glasses at room temperature, it gave a median 0.8 of the measured value, and 0.65 to 1.1 for eight in ten. About a quarter of those were measured as diffusivities, which we multiplied by our own heat capacities. For 19 oxide and nitride films the median was 0.8 too, but that range was 0.5 to 1.6, and it predicted the changes between one laboratory's films no better than assuming none. In–Zn and In–Ga–Zn oxides read 0.45 to 0.75, and no oxide of Hf or Zr could be checked. Other temperatures are nearly unchecked, and the cold values can be much lower still, as Si₃N₄'s was at 100 K.", "at_300_k_w_per_m_k": 0.729, "along_x_y_and_z_at_300_k_w_per_m_k": [0.743, 0.679, 0.764], "by_temperature_w_per_m_k": {"100 K": 0.386, "150 K": 0.522, "200 K": 0.614, "250 K": 0.679, "300 K": 0.729, "400 K": 0.797, "500 K": 0.841, "600 K": 0.87}}, "dielectric_response": {"method": "Perturbation theory in r²SCAN+rVV10 by our DFT code, on a shifted 2×2×2 mesh, with the ions' part from the harmonic modes at Γ. One soft mode can dominate that part in a cell.", "known_error": "These weren't themselves checked against measurements. In 356 oxide cells both constants were a median 2% above those of a method in VASP, whose static constant erred by about 25% against measured oxides. That one was 1.6 to 1.8 times too high for five of nine films with much La or Zr, and only 0.4 to 0.6 of the four highest measured constants, those of Nb₂O₅, SrTa₂O₆, LaLuO₃ and a bismuth borate.", "electronic_dielectric_constant": 2.44, "static_dielectric_constant": 5.83, "mean_born_charges_e": {"Ca": 2.33, "O": -1.71, "Si": 3.15, "Y": 3.44}}, "run_times": ["r²SCAN+rVV10 relaxation, perturbation theory with a field and Allen–Feldman sums in our DFT code (100 atoms): 432 s on 16 vCPUs (AMD EPYC)."]}